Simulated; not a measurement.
{"formula": "Rb3Ac2BiS6", "space_group": "C2/m", "property": "point defect", "of": {"defect": "Ac on Rb's site", "site": ["Rb", "4g", 0, 0.3337, 0]}, "method": {"name": "HSE06 supercell at one k-point, with the atoms held where r²SCAN+rVV10 left them after a search in PBEsol, and corrected for its size", "program": "VASP 6.6.1, with our DFT code for the band gap and the permittivities, and pydefect 0.10.1 for the correction", "known_error": "This sort of defect wasn't checked systematically, but donors' levels deeper than 0.1 eV were 0.3 eV from measured ones on average, and anion vacancies' 0.5 eV."}, "notes": ["Charges from +2 to 0 were calculated, in a supercell of 48 atoms whose images lie 11.8 Å apart. There, at one mean-value k-point, away from Γ, VASP relaxed twelve defect structures with PBEsol, and then, with r²SCAN+rVV10, the best at each charge that the defect held. A relaxation stops, often at its first step in the second functional, once it is predicted to gain under 4 meV more in the first or 8 meV in the second, and that gain is counted. One that runs out of steps may have up to 50 meV left. The size correction (after Kumagai and Oba) uses a static permittivity of 9 to 22 by axis. Of two sites it is on the one that is lowest at a charge of +2, by 0.01 eV in PBEsol. Its other charges were started only there, and on another site its levels may differ.", "Only the nearest neighbours are listed, so longer bonds may be left out.", "In such a compound of Bi, HSE06's gap may be too wide as well as too narrow, and the levels' depths err with it.", "The remaining notes are on the crystal's structure and ground state.", "Without spin–orbit coupling, the gap in r²SCAN+rVV10 of a compound of Pb, Bi or Po can be far wider than the real one, as it is in PbTe and Bi₂Te₃.", "With spin–orbit coupling a gap in r²SCAN+rVV10 is usually too narrow, so it needn't be nearer the real one than the gap without."], "caution": "Some of these results are doubtful; see the notes after them.", "values": {"host_band_gap_eV": 3.76, "stable_charges": [2, 0], "further_charges_may_be_stable": true, "transition_levels": [{"charges": "+2/0", "above_valence_band_eV": 2.72, "below_conduction_band_eV": 1.04}]}, "structure": {"cell": {"a": 7.508, "b": 13.004, "c": 8.04, "beta": 108.14}, "sites": [["Rb", "2a", 0, 0, 0], ["Rb", "4g", 0, 0.3337, 0], ["Bi", "2d", 0, 0.5, 0.5], ["Ac", "4h", 0, 0.1667, 0.5], ["S", "4i", 0.2467, 0, 0.7055], ["S", "8j", 0.2295, 0.3391, 0.7059]], "relaxed_in": "r²SCAN+rVV10", "starting_structure": "a calculated one from the Alexandria database"}, "ground_state": {"method": "r²SCAN+rVV10", "program": "our DFT code", "energy_above_hull_meV_per_atom": 3, "magnetic_order": "none"}, "notes_on_the_results": {"notes": ["VASP then ran HSE06 on four of the defect's structures and on the perfect cell, with the atoms held. Those are the states that were stable in r²SCAN or might become so, and the hybrid hasn't tested any other charge. The valence-band top is the perfect cell's highest level, moved by r²SCAN's step from its k-point to the true top, and the gap of 3.8 eV is HSE06's by our DFT code. These values leave out spin–orbit coupling, which narrows the ground state's gap by 0.53 eV.", "As the Fermi level rises through the gap, the defect's charge goes from +2 to 0. (+2/0) lies 2.72 eV above the valence-band top and 1.04 eV below the conduction-band bottom. It takes more than one electron at once, but there the charge +1 lies 0.07 eV higher, so near that a negative U isn't shown. No negative state was found to be stable in the gap.", "Counting from the valence-band top, the study from r²SCAN+rVV10's energies, in the same gap, has (+2/+1) at 2.39 eV; (+1/0) unsettled at 3.00 eV. That study's energy at a charge of +1 isn't plain r²SCAN's, whose self-interaction tends to spread a carrier. The trapped electron's energy is taken from its orbital, as calculated in the same structure without that carrier.", "At a charge of +2, it has 6 S at 3.01 to 3.13 Å, where Rb had 6 S at 3.33 to 3.43 Å. At a charge of 0, it has 6 S at 2.78 to 3.16 Å, where Rb had 6 S at 3.33 to 3.43 Å, and lies 0.3 Å off the site, and one S atom has moved 1.0 Å towards the defect's site.", "With self-interaction taken out, the study in r²SCAN traps an electron 1.36 eV from the conduction-band bottom, at a charge of +1. Methods can differ by half an eV or more on such a carrier, even on one structure.", "No run was made at a negative charge, since the search stops where PBEsol shows no level of the defect's own for more electrons, so such a state isn't ruled out."]}, "run_times": {"this_property": ["Our DFT code, r²SCAN single point, 2 runs (12 atoms): 9 s (3×3×3 k-mesh) and 23 s (5×5×5 k-mesh) on 4 vCPUs (AMD EPYC).", "Our DFT code, r²SCAN single point with band energies, 3 runs (12 atoms, 3×3×3 k-mesh): from 13 s (bands at 75 k-points) to 14 s (bands at 78 k-points) on 16 vCPUs (AMD EPYC), summing to 40 s.", "Our DFT code, r²SCAN single point with band energies (12 atoms, 63 k-points, bands at 4 k-points): 28 s on 4 vCPUs (AMD EPYC).", "Our DFT code, HSE06 single point with band energies (12 atoms, 18 k-points, bands at 6 k-points): 3.9 min on 16 vCPUs (AMD EPYC).", "Our DFT code, r²SCAN DFPT Γ-point phonons, permittivity and Born charges with their ground state (12 atoms, 3×3×3 k-mesh, 4×4×4 k-mesh for the field's response in a reduced basis, 384-point k-mesh for the sum of the electric susceptibility): 3.8 min on 16 vCPUs (AMD EPYC).", "pydefect, finite-size charge corrections, 16 runs: 2 to 3 s each on 4 vCPUs, summing to 35 s.", "Its runs, timed or not, include those on the perfect crystal, and the semilocal search for the defect's structures."]}}